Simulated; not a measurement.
{"formula": "FeV3S6", "space_group": "P6_322", "property": "altermagnetism and spin splitting", "method": {"name": "r²SCAN", "program": "dft", "known_error": "Its classing of a given order agreed with a second analysis for all 137 antiferromagnets in our tests, so it is as sure as the calculated order and structure."}, "notes": ["The remaining notes are on the crystal's structure and ground state.", "Without a U, r²SCAN can turn an insulating sulfide or selenide with moments into a metal, as r²SCAN did GaV₄S₈ in our tests, though most such metals had no gap in HSE06 either.", "r²SCAN can give a metal moments that are too large, or that the real one lacks, and can choose the wrong order."], "caution": "The crystal's structure or ground state is in some doubt; see the notes after the results.", "values": {"is_altermagnet": false, "largest_spin_moment_within_a_sphere_μB": 3.15}, "structure": {"cell": {"a": 5.571, "c": 12.077}, "sites": [["Fe", "2c", "1/3", "2/3", 0.25], ["V", "2a", 0, 0, 0], ["V", "4f", "1/3", "2/3", 0.5033], ["S", "12i", 0.0023, 0.3352, 0.3789]], "relaxed_in": "r²SCAN", "starting_structure": "a guess, made by putting other elements into another crystal's structure, and relaxing or resizing it with learned potentials"}, "ground_state": {"method": "r²SCAN", "program": "dft", "energy_above_hull_meV_per_atom": 59, "magnetic_order": "antiferromagnetic"}, "notes_on_the_results": {"notes": ["In the calculated order, spins are parallel out to 3.06 Å, and opposed in 2/3 of the V1–V2 pairs at 3.22 Å and in 2/3 of the V2–V2 pairs at 3.22 Å. An element's sites are numbered as they come in the structure. The real crystal's pattern can be another.", "It isn't an altermagnet, since a translation takes one spin's atoms to the other's, which makes the two spins' bands the same at every k-point. None of the orders that were searched is one.", "The remaining notes are on the crystal's structure and ground state.", "Another structure of this formula, one from the Materials Project in space group R-3, lies 10 meV per atom below the crystal.", "A non-collinear magnetic order, of which none was calculated, is likely to be lower.", "In its magnetic order, a distortion strains the crystal by up to 0.3% and shifts atoms by up to 0.03 Å, which is averaged out in the structure that is given."]}}